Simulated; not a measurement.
{"formula": "C5H6MnN2O6", "space_group": "P2_1/c", "property": "magnetic ground state among collinear orders", "method": {"name": "r²SCAN+U+rVV10 (U = 1.7 eV on Mn)", "program": "dft", "known_error": "On oxides and halides with a U in our tests, it told rightly whether a magnet has a net moment or is an antiferromagnet in 158 of 184, missed measured ordered moments by 0.3 μB on average, and gave an order to 10 of 11 that really have none. Its competing phases and elements may have used any of our builds. Put on one zero, their energies agreed within 0.13 meV per atom in nine of ten, but about one magnetic run in fifty ended in another state."}, "notes": ["The moments are spins alone, and a site's is that within a sphere whose radius is about 0.4 of its atom's shortest bond.", "In our tests on oxides of divalent Mn or Ni, the gap in r²SCAN with a U was mostly too narrow, by up to 1.8 eV."], "caution": "Some of these results are doubtful; see the notes after them.", "values": {"magnetic_order": "antiferromagnetic", "kind_of_order_is_decided_in_this_method": true, "net_moment_μB_per_formula_unit": 0.0, "site_moments_μB": {"Mn": [4.24, -4.24]}, "list_of_orders": [{"order": "spins opposed in all of the Mn–Mn pairs at 3.73 Å, all at 6.30 Å and none at 8.28 Å", "energy_meV_per_magnetic_atom": -5.4}, {"order": "spins opposed in all of the Mn–Mn pairs at 3.73 Å, all at 6.30 Å and all at 8.28 Å", "energy_meV_per_magnetic_atom": -5.4}, {"order": "the ground state's order (spins opposed in all of the Mn–Mn pairs at 3.73 Å, none at 6.30 Å and all at 8.28 Å)", "energy_meV_per_magnetic_atom": -5.4}, {"order": "spins opposed in all of the Mn–Mn pairs at 3.73 Å, none at 6.30 Å and none at 8.28 Å", "energy_meV_per_magnetic_atom": -5.3}, {"order": "parallel spins", "energy_meV_per_magnetic_atom": 0}]}, "structure": {"cell": {"a": 6.304, "b": 6.07, "c": 19.843, "beta": 91.52}, "sites": [["Mn", "4e", 0.0769, 0.1604, 0.2993], ["C", "4e", 0.1014, 0.6482, 0.3473], ["C", "4e", 0.1763, 0.5136, 0.4052], ["C", "4e", 0.2167, 0.5611, 0.4733], ["C", "4e", 0.2853, 0.1372, 1.001], ["C", "4e", 0.3473, 0.21, 0.0701], ["O", "4e", 0.0514, 0.5393, 0.2941], ["O", "4e", 0.0939, 0.6476, 0.8533], ["O", "4e", 0.2572, 0.6809, 0.1683], ["O", "4e", 0.3369, 0.0733, 0.1174], ["O", "4e", 0.3731, 0.1782, 0.2488], ["O", "4e", 0.4036, 0.0917, 0.5759], ["N", "4e", 0.2185, 0.1988, 0.8923], ["N", "4e", 0.2826, 0.2137, 0.4503], ["H", "4e", 0.1966, 0.7151, 0.4995], ["H", "4e", 0.2846, 0.6813, 0.6437], ["H", "4e", 0.3068, 0.5623, 0.1381], ["H", "4e", 0.3518, 0.0613, 0.4508], ["H", "4e", 0.3832, 0.1483, 0.2002], ["H", "4e", 0.5138, 0.1743, 0.2707]], "relaxed_in": "r²SCAN+U+rVV10 (U = 1.7 eV on Mn)", "starting_structure": "a measured one from the Crystallography Open Database"}, "ground_state": {"method": "r²SCAN+U+rVV10", "program": "dft", "energy_above_hull_meV_per_atom": 146}, "notes_on_the_results": {"notes": ["By their coarse meshes of k-points, the list's energies can be several meV off.", "Spins are opposed in all of the Mn–Mn pairs at 3.72 Å. The spins form alternating (001) layers, 1.9 to 8.0 Å apart.", "This is the lowest state found from 13 collinear starts. The list's distances and energies, per Mn, are from rougher runs with fewer k-points, on the structure relaxed from parallel spins. With the two compared states relaxed and with the full k-points, this state lies 5.4 meV per Mn below parallel spins. The order that is lowest in the list has no final run to set against this one, so the pattern of the opposed spins is in doubt. The list leaves out further states, from −3.1 up."]}}